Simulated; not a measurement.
{"formula": "Cs2CuNbS4", "space_group": "Fddd", "property": "refractive index and optical absorption", "method": {"name": "r²SCAN+rVV10 by independent particles, moved to HSE06's gap, without excitons, local fields, phonons or spin–orbit coupling", "program": "dft", "known_error": "In our tests on 54 crystals with direct gaps over 1.2 eV, it missed the refractive index measured below the gap by 3% on average, while Abbe numbers were about a quarter too high, and absorption near the edge was often only half the measured."}, "notes": ["The onsets share the error of HSE06's gap. In our tests on nine compounds of Cu with an early transition metal, HSE06 was usually too wide, by 0.3 eV on average, and in two such oxides of Ag it was within 0.25.", "The remaining notes are on the crystal's structure and ground state.", "r²SCAN+rVV10 puts Cu's and Ag's filled d levels too high, so such a compound's gap is typically 0.6 to 1.1 eV too narrow, and can close."], "structure": {"origin_choice": 2, "cell": {"a": 5.589, "b": 13.998, "c": 24.602}, "sites": [["Cs", "16g", 0.125, 0.125, 0.4475], ["Cu", "8a", 0.125, 0.125, 0.125], ["Nb", "8b", 0.125, 0.125, 0.625], ["S", "32h", 0.1205, 0.2819, 0.9274]], "relaxed_in": "r²SCAN+rVV10", "starting_structure": "a calculated one, made by putting other elements into a structure from the Materials Project or the Crystallography Open Database and relaxing it with the learned potential PET-OMat"}, "values": {"refractive_index_at_long_wavelengths": 2.15, "electronic_permittivity": 4.61, "refractive_index_at_589_nm": 2.27, "refractive_index_at_589_nm_by_polarisation": {"along a": 2.43, "along b": 2.2, "along c": 2.17}, "birefringence_at_long_wavelengths": 0.212, "birefringence_at_589_nm": 0.266, "abbe_number": 12, "onset_of_direct_absorption_at_1_per_μm_eV": 3.39, "onset_above_band_gap_eV": 0.42, "onset_of_direct_absorption_at_10_per_μm_eV": 3.47, "direct_absorption_at_589_nm_per_μm": 0, "efficiency_of_an_ideal_solar_cell_0.5_μm_thick_by_direct_absorption_percent": 1.5}, "ground_state": {"method": "r²SCAN+rVV10", "program": "dft", "energy_above_hull_meV_per_atom": 0, "magnetic_order": "none"}, "notes_on_the_results": {"notes": ["Every transition is moved up by 0.85 eV, which makes the least direct gap 3.37 eV, as in HSE06. The band gap in HSE06 is 2.97 eV, and without phonons nothing is absorbed between the two.", "The transition across r²SCAN+rVV10's least direct gap, at Γ, is weak: its Kane energy 2|p|²/m is 0.20 eV, as a mean over polarisations (0.00 along a, 0.60 along b and 0.00 along c). The first transition at that point whose mean Kane energy is 1 eV or more lies 0.44 eV higher. But absorption is strong just above that gap, so the transition across the least direct gap doesn't describe the edge.", "The polarisations' onsets lie close together: their spread, from where one reaches 1 per μm to where all do, is 0.07 eV.", "Up to 10 eV, the mean ε₂, smoothed by 0.1 eV, has 6 peaks, of which the lowest in energy and the most prominent are 3.4 at 3.6 eV, 4.9 at 4.4 eV, 4.3 at 4.9 eV and 5.9 at 6.5 eV.", "Sunlight (AM1.5G) offers 2.0 mA/cm² above the band gap of 2.97 eV, of which a film 500 nm thick on a mirror, with no reflection at its front, absorbs 0.6 by direct transitions. With only the radiative loss of a perfect absorber with that gap, a film's efficiency would be 1.5%. With so indirect a gap a real film also absorbs with a phonon's help, as silicon does, and could be far more efficient."]}, "run_times": {"this_property": ["HSE06 single point with band energies (16 atoms, 30 k-points, bands at 5 k-points): 47 s on 32 vCPUs (Intel Xeon).", "r²SCAN+rVV10 single point with independent-particle optics (16 atoms, 40 k-points, 169 bands, k·p interpolation between the k-points): 75 s on 4 vCPUs (AMD EPYC).", "r²SCAN+rVV10 single point with independent-particle optics (16 atoms, 40 k-points, 1 k-point for the optics, 46 empty bands): 49 s on 4 vCPUs (AMD EPYC).", "Together these used 33 vCPU-minutes."]}}